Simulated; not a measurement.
{"formula": "Ag7NiF12", "space_group": "R-3", "property": "a calculation that gave no result", "of": {"calculation": "the spins' linear response", "settings": {"transition": "Curie", "functional": "r2SCAN"}}, "method": {"name": "the spins' linear response, for the crystal as relaxed in r²SCAN+U (U = 2.4 eV on Ni)", "program": "dft"}, "notes": ["The remaining notes are on the crystal's structure and ground state.", "r²SCAN+U can choose the wrong magnetic order, or give one to a crystal that really has none."], "caution": "The crystal's structure or ground state is in some doubt; see the notes after the results.", "structure": {"cell": {"a": 15.493, "c": 5.869}, "sites": [["Ag", "3a", 0, 0, 0], ["Ag", "18f", 0.076, 0.2454, 0.5053], ["Ni", "3b", 0, 0, 0.5], ["F", "18f", 0.0467, 0.6031, 0.0202], ["F", "18f", 0.0458, 0.9247, 0.6967]], "relaxed_in": "r²SCAN+U (U = 2.4 eV on Ni)", "starting_structure": "a calculated one from the Alexandria database"}, "ground_state": {"method": "r²SCAN+U", "program": "dft", "energy_above_hull_meV_per_atom": 93, "magnetic_order": "ferromagnetic"}, "notes_on_the_results": {"notes": ["The calculation in r²SCAN gave no ordering temperature. The response leaves out the U with which the crystal was relaxed. The response couldn't be completed, as happens where a moment dies on the finer mesh or the state is unstable, so there are no values.", "The remaining notes are on the crystal's structure and ground state.", "The ground state's Fermi level lies about 0.6 eV below a gap of about 1.5 eV, with 3 holes between them for every 20 atoms.", "The crystal comes out as a metal with its U, which suits insulators: a U favours moments, and an order of charges or orbitals that would open a gap can be missed."]}, "run_times": {"this_calculation": ["r²SCAN single point (20 atoms, 54 k-points, spin-polarised, light settings): 20 s on 16 vCPUs (AMD EPYC).", "r²SCAN single point with exchange couplings, stopped by an error (20 atoms, 250 k-points, spin-polarised): 10 min on 16 vCPUs (AMD EPYC).", "Together these used 2.8 vCPU-hours."]}}